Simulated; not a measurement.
{"step": "Al(N(CH3)2)2(MeCp)* → Al(N(CH3)2)(MeCp)* + N(CH3)2*", "abbreviations": {"MeCp": "methylcyclopentadienyl, C6H7"}, "face": "D0₂₃-ZrAl₃(110)", "about": "Part of a network of reactions for the thermal atomic layer deposition of ZrAl3 on itself. The slab was cut from the crystal at rev-vdW-DF2's lattice (a = 4.007, c = 17.296 Å), and is 8.6 Å thick, with its lowest 57% of atoms held and Al outermost. In rev-vdW-DF2 it had the lowest surface energy of 26 endings of 5 low-index faces that aren't polar, each in its smallest cell, at chemical potentials midway between those of the film's equilibria with its two neighbouring solids. In rev-vdW-DF2's tests of this slab with Cl, CO and an adatom, a finer k-mesh than the energies' moved an energy of adsorption by up to 0.03 eV (1.9%), a wider cell (where the site was the same) by 0.01 eV (0.7%), and more held layers by 0.05 eV (3.6%), where the percentages are of those energies' mean size. The film is taken to be this form of the crystal, though it may grow in another, or be amorphous.", "method": "Plane-wave PAW DFT in our DFT code. rev-vdW-DF2 made the structures and vibrations, from starts that learned potentials proposed, and r²SCAN+rVV10, optB88-vdW and RPBE are single points on those structures. optB88-vdW is close kin to rev-vdW-DF2, so their agreement shows little, and RPBE has no dispersion, so it binds large fragments too weakly. A star marks what is adsorbed. Each fragment is alone in its cell on a clean face, where a film that grows is crowded and rough. Energies are electronic, with no zero-point energy unless they say so. The slab is Al110Zr30, with its lowest 80 atoms held, in a cell of 2.45 nm² by 25 Å, with a dipole correction. Its k-mesh is 2×2 shifted for structures and 2×2 shifted for energies, which are extrapolated from a Gaussian smearing of 0.2 eV. Each energy had a search for lower electronic states. rev-vdW-DF2's also tested for a magnet, and the other methods have spin only where it found one. Wavenumbers are with the slab held still, so by the reduced mass the stretch of a bond to one of its atoms is too low, by up to about half where that atom is much the lighter. Reactants and products are each at their lowest found, and apart, from runs that aren't among those timed here. Free molecules and solids were relaxed in rev-vdW-DF2 too, in cells and meshes of their own, and each method has one cutoff for them and the slab. Atoms count as bonded within 1.22 times the sum of their covalent radii plus 0.1 Å, and hollows of different stacking aren't told apart.", "search": "The learned potential PET-MAD began 18 scans and 40 guesses with the bonds half made, and refined the lowest, which it also tried at 24 other places. Another learned potential climbed from 32 copies of the lowest tops. DFT tried 4 of the lowest paths, and a lower one may exist. Moves between sites and conformers are taken to be faster than the step. One calculator jumped between all these structures, which is the likely cause of any warning on its trajectory's energy.", "known_errors": ["Against 15 barriers of small molecules on Ru, Rh, Ir and NiAl, derived from measurements (three are those of functionals that match molecular beams, one of them RPBE), the mean absolute error was 0.41 eV (46% of the mean size) in rev-vdW-DF2, 0.50 (55%) in r²SCAN+rVV10, 0.35 (39%) in optB88-vdW and 0.16 (18%) in RPBE. On average rev-vdW-DF2 put the 7 from the gas 0.56 eV (77%) too low, the 5 splittings on the surface 0.29 eV (31%) too low and the 3 recombinations 0.28 eV (22%) too high. In rev-vdW-DF2, 29 differences between them of over 0.2 eV (0.87 on average) were 58% off, and 86% had the right sign. So rev-vdW-DF2 missed our pass mark (0.2 eV and 25%, with differences under 50% off and 85% right in sign). RPBE met it. Trends between faces are barely tested. No measured case had a halogen, a precursor or a large ligand, or was on Mo or a silicide.", "In all 26 whole reactions that were checked against tabulated enthalpies (of metal halides, carbonyls and RuO₄), all four methods put the way from the gaseous precursor to the film too far uphill, by a mean 1.6 to 1.9 eV a molecule (47% to 57% of the mean size). Their spread doesn't show this error, and how it's shared among the steps is unknown.", "A random 162 steps were searched again on PET-MAD alone, about three times as hard and from another seed. In rev-vdW-DF2 its top was over 0.1 eV lower (about 14% of a typical barrier) in 24, and that much higher in 11. Only 10 of the lower ones were converged saddles that lead to the products, and those were at most 0.5 eV lower.", "As a test of the program alone, VASP made r²SCAN+rVV10 single points on the same structures for 1099 steps of smaller fragments without spin. Its barriers differed from our DFT code's by a mean 0.004 eV (0.6% of their mean size), and by at most 0.03."], "outcome": "The top is a saddle that was converged on DFT's forces, with a negative curvature along its mode. DFT relaxations from its two sides gave the structures before and after it. Those could stop at 0.05 eV/Å, so either may be a shelf and no true minimum.", "top_above_the_reactants_eV": {"rev-vdW-DF2": 0.51, "r²SCAN+rVV10": 0.55, "optB88-vdW": 0.53, "RPBE": 0.37, "range": "0.18 eV, 37% of their mean size (0.04 eV without RPBE)"}, "top_above_the_free_molecule_eV": {"rev-vdW-DF2": -2.59, "r²SCAN+rVV10": -2.67, "optB88-vdW": -2.59, "RPBE": -0.64, "range": "2.03 eV, 96% of their mean size (0.08 eV without RPBE)", "signs": "agree"}, "reaction_energy_eV": {"rev-vdW-DF2": -0.66, "r²SCAN+rVV10": -0.71, "optB88-vdW": -0.59, "RPBE": -0.97, "range": "0.38 eV, 52% of their mean size (0.12 eV without RPBE)", "signs": "agree"}, "rates": {"about": "By transition-state theory, at kT/h over the highest in free energy of the top and the two sides, with no tunnelling, diffusion or count of equivalent paths. Where two fragments meet, a constant is per site, and is to be multiplied by both coverages. The adsorbate's atoms vibrate harmonically on a rigid slab, with imaginary modes and those under 50 cm⁻¹ raised to that, which understates the entropy of what is loosely bound.", "°C": [200, 300, 400], "forward": {"rev-vdW-DF2_zero_point_change_to_the_top_eV": -0.05, "rev-vdW-DF2_prefactor_over_the_top_at_300_°C_per_s": "1.2e+13", "log10_rate_constant_per_s": {"rev-vdW-DF2": [8.1, 9.0, 9.7], "r²SCAN+rVV10": [7.7, 8.7, 9.4], "optB88-vdW": [7.9, 8.9, 9.5], "RPBE": [9.6, 10.3, 10.7], "range": [1.9, 1.6, 1.3], "range_without_RPBE": [0.4, 0.3, 0.3]}}, "backward": {"rev-vdW-DF2_zero_point_change_to_the_top_eV": -0.01, "rev-vdW-DF2_prefactor_over_the_top_at_300_°C_per_s": "2.5e+12", "log10_rate_constant_per_s": {"rev-vdW-DF2": [0.1, 2.2, 3.7], "r²SCAN+rVV10": [-0.9, 1.4, 3.1], "optB88-vdW": [0.7, 2.7, 4.2], "RPBE": [-1.7, 0.8, 2.5], "range": [2.4, 1.9, 1.7], "range_without_RPBE": [1.6, 1.3, 1.1]}}, "from_the_gas": {"about": "Of an ideal gas that is trapped at every collision, and then either leaves or takes this step, on 15 sites a nm².", "collisions_per_site_and_s_at_10_Pa": [5800.0, 5300.0, 4900.0], "log10_chance_per_collision": {"rev-vdW-DF2": [0.0, 0.0, 0.0], "r²SCAN+rVV10": [0.0, 0.0, 0.0], "optB88-vdW": [0.0, 0.0, 0.0], "RPBE": [-1.9, -3.0, -3.7], "range": [1.9, 3.0, 3.7], "range_without_RPBE": [0.0, 0.0, 0.0]}}}, "in_rev-vdW-DF2": {"apart": {"Al(N(CH3)2)2(MeCp)*": "Al to 2 Al and 1 Zr; N to 1 Al (×2)", "Al(N(CH3)2)(MeCp)*": "Al to 4 Al and 1 Zr; C to 1 Al; N to 1 Al", "N(CH3)2*": "N to 2 Al"}, "along_the_path": {"before": {"eV_against_the_top_on_the_structures_mesh": -0.35, "parting_Al1–N28_Å": 2.02, "bonded": "Al to 2 Al and 1 Zr; N to 1 Al (×2)"}, "top": {"eV_against_the_top_on_the_structures_mesh": 0.0, "parting_Al1–N28_Å": 2.89, "bonded": "Al to 3 Al and 1 Zr; N to 1 Al (×2)"}, "after": {"eV_against_the_top_on_the_structures_mesh": -0.82, "parting_Al1–N28_Å": 3.98, "bonded": "Al to 3 Al and 1 Zr; N to 1 Al; N to 2 Al"}}, "at_the_top": {"bonds_to_the_slab_Å": {"Al1–Al(s)": [2.74, 2.82, 3.17], "Al1–Zr(s)": [2.81], "N19–Al(s)": [2.04], "N28–Al(s)": [1.89]}, "own_bonds_Å": {"C2–C6": 1.49, "C6–C7": 1.44, "C7–C9": 1.39, "Al1–C11": 2.09, "C9–C11": 1.46, "C6–C13": 1.39, "C11–C13": 1.46, "Al1–N19": 1.99, "C15–N19": 1.48, "N19–C20": 1.48, "C24–N28": 1.46, "N28–C29": 1.46}, "bader_charge_e": -1.39, "bader_charges_e": {"Al1": 1.07, "C2": 0.02, "C6": -0.04, "C7": -0.11, "C9": -0.16, "C11": -0.51, "C13": -0.1, "C15": 0.29, "N19": -1.5, "C20": 0.3, "C24": 0.32, "N28": -1.37, "C29": 0.32}, "work_function_eV": {"clean": 4.21, "with_it": 3.73}, "d_band_centre_of_the_bonded_atoms_when_clean_eV": 1.24, "largest_move_of_a_slab_atom_Å": 0.19, "wavenumbers_cm-1": "110i 45 64 74 82 89 100 112 134 145 159 167 180 185 190 219 225 240 255 271 276 305 324 337 350 360 395 433 488 497 587 621 630 724 737 794 826 861 893 917 923 965 993 1010 1020 1021 1036 1060 1069 1070 1095 1112 1123 1129 1203 1210 1218 1219 1293 1355 1363 1381 1385 1400 1406 1409 1410 1411 1419 1427 1434 1437 1439 1445 1453 1461 1518 2789 2851 2855 2871 2892 2894 2895 2928 2941 2962 2979 2985 3003 3007 3031 3089 3090 3126 3138", "structure_Å": "Al1 0.00 0.00 1.38; C2 1.00 4.45 2.91; H3 0.08 4.63 3.49; H4 1.83 4.98 3.41; H5 0.86 4.92 1.92; C6 1.29 2.99 2.80; C7 2.52 2.40 2.39; H8 3.41 2.95 2.06; C9 2.44 1.01 2.54; H10 3.27 0.31 2.45; C11 1.11 0.68 3.02; H12 0.95 -0.15 3.72; C13 0.45 1.96 3.21; H14 -0.54 2.10 3.65; C15 -2.58 0.80 2.47; H16 -2.35 1.67 1.83; H17 -2.33 1.04 3.51; H18 -3.68 0.62 2.42; N19 -1.84 -0.40 2.02; C20 -2.11 -1.47 3.00; H21 -1.73 -2.43 2.62; H22 -1.65 -1.26 3.98; H23 -3.20 -1.58 3.15; C24 2.10 -2.41 2.47; H25 2.59 -1.63 1.88; H26 2.03 -2.08 3.53; H27 2.77 -3.30 2.47; N28 0.79 -2.73 1.92; C29 0.22 -3.86 2.66; H30 0.91 -4.73 2.64; H31 -0.73 -4.18 2.22; H32 0.06 -3.60 3.73; Zr(s) 0.18 0.03 -1.42; Al(s) -2.21 -0.99 0.10; Al(s) 0.28 -2.51 0.11; Al(s) 0.09 2.70 -0.28"}}, "notes": ["Whatever has over nine atoms other than H is in a wider cell than the rest. Each energy is taken against its own cell's clean slab.", "No barrier was sought between the gas and its adsorbed state."], "run_times": ["a search for a fragment's poses with the learned potential PET-MAD (172 atoms): 1,412 s on 16 vCPUs (Intel Xeon).", "a search for a step's saddles with the learned potential PET-MAD (172 atoms): 1,928 s on 16 vCPUs (AMD EPYC).", "rev-vdW-DF2 search for a saddle and its ends in our DFT code, with the learned potential PET-MAD choosing the steps, 2 runs (172 atoms): 716 to 3,446 s each on 16 vCPUs (AMD EPYC).", "rev-vdW-DF2 relaxation of a slab in our DFT code (140 atoms): 65 s on 16 vCPUs (AMD EPYC).", "rev-vdW-DF2 single point on a slab in our DFT code, with a search for lower electronic states, 3 runs (140 to 172 atoms): 113 to 837 s each on 16 vCPUs (AMD EPYC, Intel Xeon).", "r²SCAN+rVV10 single point on a slab in our DFT code, with a search for lower electronic states, 2 runs (140 to 172 atoms): 155 to 242 s each on 16 vCPUs (AMD EPYC, Intel Xeon).", "optB88-vdW single point on a slab in our DFT code, with a search for lower electronic states, 2 runs (140 to 172 atoms): 55 to 143 s each on 16 vCPUs (AMD EPYC, Intel Xeon).", "RPBE single point on a slab in our DFT code, with a search for lower electronic states, 2 runs (140 to 172 atoms): 46 to 85 s each on 16 vCPUs (AMD EPYC, Intel Xeon).", "searches for saddles and their ends with a learned potential, and not DFT (172 atoms): 49 s on one shared H100.", "rev-vdW-DF2 force constants of an adsorbate by finite differences in our DFT code, 6 runs (172 atoms): 1,709 to 3,765 s each on 16 vCPUs (Intel Xeon)."]}